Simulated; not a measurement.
{"formula": "YScAsTe", "space_group": "R3m", "property": "plasma frequency and Fermi velocity", "method": {"name": "r²SCAN+rVV10", "program": "The DFT code and BoltzTraP2 26.3.1", "known_error": "In our tests on 28 metals, its plasma frequencies missed the measured ones by 13% in the median and were mostly too high, most of all in the magnets Fe and FeSn, at 1.7 and 2.6 times the measured."}, "notes": ["BoltzTraP2 interpolated the bands from 213 irreducible k-points. The sums over the Fermi surface are at 300 K, without spin–orbit coupling. The plasma frequency is Drude's, unscreened. All electrons are taken to have one mean free path λ, which isn't calculated. Correlations that make electrons heavier are left out."], "structure": {"cell": {"a": 4.024, "c": 21.118}, "sites": [["Y", "3a", 0, 0, 0], ["Sc", "3a", 0, 0, 0.1899], ["As", "3a", 0, 0, 0.5873], ["Te", "3a", 0, 0, 0.7664]], "relaxed_in": "r²SCAN+rVV10", "starting_structure": "a calculated one from the Alexandria database"}, "values": {"plasma_frequency_eV": 2.94, "rms_fermi_velocity_1e5_m_per_s": 3.91, "resistivity_times_mean_free_path_1e-16_ohm_m2": 23.0, "lowest_plasma_frequency_eV": 1.46, "highest_plasma_frequency_eV": 3.46, "resistivity_times_mean_free_path_along_best_axis_1e-16_ohm_m2": 17.1, "resistivity_times_mean_free_path_along_worst_axis_1e-16_ohm_m2": 71.7}, "ground_state": {"method": "r²SCAN+rVV10", "program": "dft", "energy_above_hull_meV_per_atom": 64, "magnetic_order": "none"}, "notes_on_the_results": {"notes": ["The plasma frequency is 3.46 eV in the ab plane and 1.46 along c, with a root mean square of 2.94. On their own k-mesh, these sums have 0.54 states per eV and atom at the Fermi level.", "The resistivity times λ is 17.1 × 10⁻¹⁶ Ω m² in the ab plane and 71.7 along c, with a harmonic mean of 23.0."]}, "run_times": {"this_property": ["r²SCAN+rVV10 single point with band energies, 3 runs (4 atoms, 500 k-points): from 13 s (bands at 98 k-points) to 19 s (bands at 320 k-points) on 4 vCPUs (AMD EPYC), summing to 48 s.", "BoltzTraP2, band interpolation and Boltzmann transport, 2 runs (4 atoms, 1 band): 3 s (98 irreducible k-points) and 3 s (213 irreducible k-points) on 4 vCPUs (AMD EPYC).", "Together these used 3.6 vCPU-minutes."]}}